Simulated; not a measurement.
{"formula": "Sr4Ni3O9", "space_group": "P321", "property": "piezoelectric response", "method": {"name": "r²SCAN+U (U = 2.4 eV on Ni), from the Berry phases and stresses of strained cells, the Born charges and the vibrations at Γ, at 0 K, with those charges from Berry phases, and with the electronic permittivity in HSE06, in its magnetic order and averaged over that order's domains", "program": "dft", "known_error": "In our tests of r²SCAN on three crystals like wurtzite, d₃₃ was 2 to 20% from the measured one, and a soft crystal's coefficients, or those whose electrons' and atoms' parts largely cancel, can be much further off; none of those tests was on a magnet."}, "notes": ["Perturbation theory here doesn't take r²SCAN with spin, so the electronic permittivity, on which k² and g rest in part, is HSE06's. In our tests HSE06's electronic permittivity was 5% below the measured one in MnO, and 7 to 25% below PBEsol+U's in four oxides.", "The coefficients are the independent ones of one structural domain, in Voigt's notation, with x along a and y in the plane of a and b. e is for a held strain, and d for a free crystal. Both change sign in the inverted crystal.", "The remaining notes are on the crystal's structure and ground state.", "In our tests on oxides of divalent Mn or Ni, the gap in r²SCAN with a U was mostly too narrow, by up to 1.8 eV.", "r²SCAN+U can choose the wrong magnetic order, or give one to a crystal that really has none."], "caution": "Some of these results are doubtful; see the notes after them.", "structure": {"cell": {"a": 9.453, "c": 7.77}, "sites": [["Sr", "3e", 0.3601, 0, 0], ["Sr", "3f", 0.3323, 0, 0.5], ["Sr", "6g", 0.0245, 0.6923, 0.2497], ["Ni", "1a", 0, 0, 0], ["Ni", "2c", 0, 0, 0.3407], ["Ni", "2d", "1/3", "2/3", 0.0966], ["Ni", "2d", "1/3", "2/3", 0.417], ["Ni", "2d", "1/3", "2/3", 0.7469], ["O", "3f", 0.8499, 0, 0.5], ["O", "6g", 0.0135, 0.1651, 0.8006], ["O", "6g", 0.1732, 0.5197, 0.2572], ["O", "6g", 0.1816, 0.6729, 0.5591], ["O", "6g", 0.1835, 0.6834, 0.9581]], "relaxed_in": "r²SCAN+U (U = 2.4 eV on Ni)", "starting_structure": "a calculated one from the Materials Project"}, "values": {"largest_longitudinal_e_C_per_m2": null, "largest_longitudinal_d_pC_per_N": null, "largest_shear_d_pC_per_N": null, "size_of_hydrostatic_d_pC_per_N": null, "largest_longitudinal_g_mV_m_per_N": null, "largest_thickness_coupling_k2_percent": null, "largest_shear_thickness_coupling_k2_percent": null, "largest_clamped_film_e31f_C_per_m2": null, "largest_harvesting_figure_GPa": null, "e_C_per_m2": null, "d_pC_per_N": null}, "ground_state": {"method": "r²SCAN+U", "program": "dft", "energy_above_hull_meV_per_atom": 0, "magnetic_order": "ferrimagnetic", "kind_of_order_is_decided_in_this_method": false}, "notes_on_the_results": {"notes": ["The numbers that follow are only as calculated, and are too unsure to count as results. A small error in the forces would change the coefficients e by more than a quarter, mostly through the vibration at 33 cm⁻¹. That vibration's kinetic energy is 45% Ni, 42% O and 13% Sr.", "Piezoelectric stress coefficients, with x along a and y in the plane of a and b: e₁₁ = −0.09 and e₁₄ = 0.21 C/m². Strain coefficients, for a free crystal, as calculated but too unsure to count: d₁₁ = −0.6 and d₁₄ = 3.6 pC/N.", "Elastic constants, with the atoms free and no field: C₁₁ = 209, C₁₂ = 79.4, C₁₃ = 64.1, C₃₃ = 287, C₄₄ = 57.5 and C₁₄ = −1.7 GPa.", "The longitudinal e is largest in size along a, at −0.09 C/m². Of that, +0.02 comes from the electrons with the atoms held, and −0.11 from the atoms' shifts, to which the vibration at 33 cm⁻¹ (45% Ni, 42% O and 13% Sr, by kinetic energy) gives −0.20.", "A plate's most nearly longitudinal thickness vibration has a coupling k² of under 0.1%, however the plate is cut. A shear thickness vibration's k² is up to 0.2%, with the normal along (x, y, z) = (0.00, −0.86, 0.51). Its motion is along (x, y, z) = (1.00, 0.00, 0.00), with an e of 0.16 C/m² in size and a stiffness at zero field of 64.6 GPa. The static permittivity along that normal is 21.3.", "A clamped film's transverse coefficient e₃₁,f is too unsure to count as a result, since a small error in the forces would change it by more than a quarter.", "The strain coefficients d are too unsure to count one by one, since together they would change by more than a quarter with C₁₁, C₂₂, … C₆₆ each 1 GPa stiffer and the vibrations stiffer by their likely error. Most of that change comes from the vibrations, the lowest of which is at 33 cm⁻¹. So stiffened, the largest longitudinal d would be 0.0 pC/N and the largest shear coefficient would be 2.6 pC/N. A plate's largest voltage coefficient g is less sensitive, and is 3.8 mV m/N in size, with the field along a. The crystal isn't polar, so an equal pressure on all sides gives no polarisation.", "Those oversensitive figures came out as follows: e₃₁,f 0.29 C/m², e₃₁,f²/ε 0.5 GPa, the largest longitudinal d 0.6 pC/N and the largest shear coefficient 3.7 pC/N.", "For comparison, the crystal was relaxed again and calculated wholly in PBEsol, with a U of 6.2 eV on Ni. Its volume there is 1.7% smaller. Its gap on the k-mesh is then 1.46 eV. That gives a largest longitudinal e of 0.11 C/m² and d of 0.9 pC/N. That relaxation, and any run in PBEsol with phonons or Berry phases, count in this record's times, but not in its values.", "The remaining notes are on the crystal's structure and ground state.", "The magnetic order is undecided, since the lowest states are too close to rank with confidence."]}, "run_times": {"this_property": ["r²SCAN+U finite-difference Γ-point phonons with their ground state (48 atoms, 36 k-points, spin-polarised): 74 min on 16 vCPUs (AMD EPYC).", "r²SCAN+U single point with Berry-phase polarisation, 38 runs (48 atoms, spin-polarised): from 53 s (36 k-points) to 5.6 min (80 k-points) on 16 vCPUs, summing to 79 min.", "r²SCAN+U single point with Berry-phase polarisation, 53 runs (48 atoms, 36 k-points, spin-polarised): 2.9 to 15 min each on 4 vCPUs, summing to 6.3 h.", "r²SCAN+U single point with Berry-phase polarisation, 11 runs (48 atoms, 36 k-points, spin-polarised): 6 to 7 s each on one H100 GPU, summing to 69 s.", "HSE06 single point (48 atoms, 9 k-points, spin-polarised): 11 min on 16 vCPUs (AMD EPYC).", "HSE06 DFPT permittivity and Born charges with their ground state (48 atoms, 9 k-points, further k-points of its own for the field's response, spin-polarised): 13 min on 32 vCPUs (Intel Xeon).", "PBEsol+U single point, 4 runs (48 atoms, 18 k-points, spin-polarised): 87 s to 3.9 min each on 4 vCPUs (Intel Xeon), summing to 11 min.", "PBEsol+U single point (48 atoms, 80 k-points, spin-polarised): 97 s on 16 vCPUs (Intel Xeon).", "PBEsol+U search for the lowest filling of the orbitals (48 atoms, 9 k-points, spin-polarised, light settings): 9.7 min on 4 vCPUs (Intel Xeon).", "PBEsol+U relaxation (48 atoms, 18 k-points, spin-polarised, 6 steps): 45 s on 16 vCPUs (Intel Xeon).", "PBEsol+U single point with band energies, 3 runs (48 atoms, 80 k-points, spin-polarised): from 67 s (bands at 30 k-points) to 3.6 min (bands at 52 k-points) on 16 vCPUs, summing to 7.8 min.", "PBEsol+U DFPT Γ-point phonons, permittivity and Born charges with their ground state (48 atoms, 48 k-points, 48-point k-mesh for the field's response in a reduced basis, spin-polarised): 13 h on 32 vCPUs (Intel Xeon).", "PBEsol+U single point with Berry-phase polarisation, 5 runs (48 atoms, 80 k-points, spin-polarised): 51 s to 3.8 min each on 16 vCPUs (Intel Xeon), summing to 13 min.", "Together these used 489 vCPU-hours and 69 s of an H100."]}}